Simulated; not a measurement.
{"material": "amorphous Si₇₄N₂₆ at 2.509 g/cm³", "family": "covalent amorphous films", "design": {"base": "Si", "second": "N", "second_percent": 26, "third": null, "third_percent": 0, "fourth": null, "fourth_percent": 0, "packing": 98}, "nominal_atomic_percent": {"N": 26.0, "Si": 74.0}, "method": "One cell of this glass, which learned potentials quenched from the melt and DFT then relaxed. One cell's values scatter about the glass's. Springs hindered gas molecules from forming while it was hot, and where there is Si they also hinder any O from bonding to C or H. The density is an input. So fast a quench leaves far more dangling bonds than a real film has, and the composition may really crystallise or unmix. VASP then calculated the cells in r²SCAN+rVV10 at one k-point, without spin. A cell counts as relaxed if no force is over 0.15 eV/Å. A learned potential proposes how the ions follow a strain or a field, and directions in which it slides are pinned. That can leave one cell's modulus a fifth too high. The moduli are Voigt's averages, an upper bound. Neighbours are counted within 0.4 Å of the sum of their covalent radii but not across four-membered rings, and their means are over the atoms other than hydrogen. The mean bond length averages each kind of bond's median, and leaves out bonds to hydrogen. The formation energy is from the elements' crystals and molecules, whose runs had their own cutoff and k-meshes, with no correction. The electrons' responses are plain r²SCAN's. The spectrum is of independent electrons on a finer mesh, with the empty bands raised by HSE06's shift. The index is at 633 nm, from ε∞ in a finite field, with that spectrum's dispersion. A defect's absorption can pull a cell's index below √ε∞.", "check_against_measurements": {"summary": "Against measurements on deposited films, at their measured densities, this method's mean error, and its root-mean-square error in a change, were: Young's modulus 15% high and 31% (9 cases, and 4 with no value); index 31% high and 76% (10 cases, and 7 with no value); dielectric constant κ 4% low and 23% (13 cases, and 1 with no value). Over amorphous materials of all sorts, they were 1% high and 2% for 50 bond lengths, and 1% high and 13% for 53 coordination numbers. The index did no better than predicting no change. No formation energy or thermal conductivity was compared.", "properties": {"Young's modulus": {"bar": "missed, with an error in a change of 31%, against a bar of 22% and 143% for predicting no change", "least_change_taken_as_resolved": "37%"}, "dielectric constant κ": {"bar": "missed, with an error in a change of 23%, against a bar of 15% and 40% for predicting no change", "least_change_taken_as_resolved": "27%"}, "mean bond length": {"bar": "missed, with an error in a change of 2.7% among films, against a bar of 2% and 22% for predicting no change", "least_change_taken_as_resolved": "4%"}, "mean coordination number": {"bar": "missed, with an error in a change of 13% (15% among films), against a bar of 10% and 69% for predicting no change", "least_change_taken_as_resolved": "17%"}}, "failed": {"refractive index": "an error in a change of 76%, against a bar of 3.5% and 18% for predicting no change"}}, "atoms_in_the_cell": {"N": 26, "Si": 74}, "density_g_per_cm3": 2.509, "youngs_modulus_gpa": 140.801, "mean_coordination": 3.74, "mean_bond_length_angstrom": 2.11, "formation_energy_ev_per_atom": -0.28, "pressure_gpa": -1.635, "bulk_modulus_gpa": 91.841, "shear_modulus_gpa": 56.57, "hse06_gap_between_levels_at_gamma_ev": 0.492, "failures": ["It gave no response to a field. Its ε∞ was very uneven or far too large, as a level in the gap can make it, and is left out."], "structure_from_the_learned_potential": {"cubic_cell_side_angstrom": 11.736, "positions_angstrom": {"N": [[7.474, 10.638, 8.313], [8.9, 1.421, 3.57], [10.447, 3.132, 1.946], [8.419, 1.731, 0.721], [3.175, 9.203, 7.164], [4.09, 7.652, 4.908], [8.437, 5.531, 6.494], [8.496, 2.672, 6.058], [9.28, 11.61, 10.437], [10.991, 9.15, 4.696], [11.138, 2.62, 5.031], [6.84, 1.529, 7.936], [6.534, 0.517, 10.518], [8.54, 10.143, 3.541], [9.959, 9.455, 8.861], [9.154, 4.388, 4.003], [11.009, 5.91, 5.643], [8.862, 7.261, 4.236], [9.48, 0.478, 7.723], [7.617, 11.696, 5.702], [8.724, 9.159, 6.288], [5.873, 9.498, 6.285], [4.822, 11.256, 8.312], [1.37, 7.626, 5.682], [7.726, 10.869, 0.919], [6.299, 0.138, 3.073]], "Si": [[0.545, 3.808, 10.474], [5.036, 0.281, 11.475], [5.808, 3.341, 2.746], [7.82, 0.033, 3.981], [4.44, 10.358, 6.856], [4.182, 5.884, 4.384], [11.044, 11.419, 1.638], [6.368, 0.124, 8.818], [7.36, 7.314, 11.294], [0.765, 6.212, 4.797], [5.425, 7.551, 9.832], [1.325, 11.642, 4.486], [0.356, 1.562, 9.879], [6.256, 4.784, 4.608], [9.194, 6.128, 7.97], [0.402, 3.542, 2.223], [4.893, 5.319, 10.482], [6.38, 6.914, 1.691], [11.632, 2.97, 6.678], [9.455, 2.743, 4.619], [8.524, 5.604, 10.145], [10.803, 9.104, 10.385], [1.879, 9.032, 2.156], [4.792, 1.177, 3.267], [8.141, 1.189, 6.837], [9.664, 1.58, 1.964], [9.396, 5.789, 5.041], [4.203, 3.906, 8.755], [9.807, 8.392, 7.483], [10.97, 11.404, 11.019], [9.25, 4.412, 2.232], [3.112, 5.562, 7.471], [0.411, 7.138, 10.437], [1.041, 11.707, 6.802], [0.082, 8.677, 6.237], [0.568, 5.979, 2.431], [3.787, 8.501, 11.278], [2.986, 7.697, 6.341], [0.832, 2.19, 4.073], [3.381, 1.252, 1.158], [3.257, 5.201, 0.426], [11.071, 1.121, 7.834], [3.842, 9.177, 3.531], [6.129, 10.937, 1.593], [7.415, 10.202, 6.63], [7.994, 0.366, 11.466], [5.066, 8.861, 1.546], [6.877, 4.027, 10.602], [1.21, 5.567, 8.849], [8.991, 10.105, 1.811], [10.239, 6.35, 1.454], [7.159, 6.919, 3.897], [2.231, 10.063, 10.318], [9.324, 8.278, 0.443], [1.892, 7.152, 0.588], [3.679, 11.691, 9.58], [4.691, 5.344, 2.176], [0.149, 9.958, 3.421], [11.21, 5.196, 7.303], [9.271, 8.943, 4.645], [7.513, 3.222, 1.026], [9.085, 10.959, 8.85], [5.689, 8.516, 4.858], [2.471, 4.762, 5.382], [10.662, 5.412, 11.104], [2.113, 2.05, 6.872], [3.025, 2.618, 4.822], [3.646, 11.295, 4.686], [6.436, 3.159, 8.394], [2.665, 2.027, 9.125], [7.485, 4.082, 6.479], [1.858, 11.039, 0.824], [1.626, 9.752, 7.871], [2.021, 3.233, 0.556]]}}, "structure_relaxed_by_dft": {"cubic_cell_side_angstrom": 11.736, "positions_angstrom": {"N": [[7.474, 10.636, 8.308], [8.893, 1.426, 3.585], [10.443, 3.126, 1.952], [8.405, 1.705, 0.742], [3.172, 9.197, 7.137], [4.085, 7.653, 4.904], [8.443, 5.53, 6.494], [8.492, 2.679, 6.072], [9.315, 11.597, 10.457], [10.993, 9.185, 4.682], [11.153, 2.632, 5.04], [6.829, 1.531, 7.949], [6.54, 0.481, 10.52], [8.509, 10.145, 3.552], [9.971, 9.466, 8.855], [9.154, 4.38, 4.005], [11.015, 5.898, 5.646], [8.873, 7.265, 4.236], [9.467, 0.5, 7.745], [7.612, 11.706, 5.709], [8.726, 9.163, 6.284], [5.871, 9.503, 6.252], [4.81, 11.258, 8.279], [1.376, 7.621, 5.635], [7.694, 10.822, 0.891], [6.295, 0.155, 3.058]], "Si": [[0.505, 3.793, 10.462], [5.035, 0.196, 11.455], [5.825, 3.34, 2.729], [7.804, 0.044, 3.985], [4.416, 10.376, 6.821], [4.161, 5.857, 4.336], [10.946, 11.392, 1.668], [6.359, 0.114, 8.817], [7.392, 7.334, 11.305], [0.763, 6.184, 4.786], [5.468, 7.702, 9.891], [1.355, 11.697, 4.463], [0.382, 1.532, 9.851], [6.252, 4.801, 4.597], [9.193, 6.147, 7.971], [0.411, 3.529, 2.208], [4.929, 5.395, 10.467], [6.387, 6.885, 1.658], [11.627, 2.994, 6.703], [9.462, 2.74, 4.632], [8.512, 5.619, 10.144], [10.793, 9.093, 10.392], [1.836, 9.05, 2.197], [4.785, 1.204, 3.28], [8.131, 1.196, 6.849], [9.656, 1.572, 1.981], [9.404, 5.784, 5.039], [4.222, 3.973, 8.753], [9.814, 8.401, 7.469], [11.02, 11.395, 11.043], [9.236, 4.397, 2.236], [3.081, 5.57, 7.471], [0.42, 7.143, 10.469], [1.035, 11.723, 6.779], [0.082, 8.656, 6.211], [0.562, 5.946, 2.441], [3.764, 8.563, 11.38], [2.97, 7.669, 6.356], [0.854, 2.227, 4.071], [3.401, 1.249, 1.158], [3.258, 5.204, 0.355], [11.065, 1.118, 7.814], [3.754, 9.083, 3.587], [6.122, 10.914, 1.593], [7.421, 10.211, 6.624], [8.003, 0.345, 11.472], [5.084, 8.828, 1.655], [6.881, 4.027, 10.605], [1.196, 5.593, 8.859], [8.961, 10.104, 1.82], [10.228, 6.322, 1.452], [7.19, 6.905, 3.862], [2.189, 10.096, 10.289], [9.344, 8.275, 0.483], [1.879, 7.113, 0.641], [3.678, 11.716, 9.559], [4.678, 5.321, 2.123], [0.141, 10.049, 3.424], [11.206, 5.204, 7.323], [9.273, 8.958, 4.637], [7.522, 3.215, 1.019], [9.084, 10.962, 8.859], [5.718, 8.429, 4.922], [2.462, 4.742, 5.389], [10.645, 5.418, 11.1], [2.093, 2.065, 6.869], [3.059, 2.597, 4.825], [3.658, 11.269, 4.67], [6.423, 3.16, 8.406], [2.702, 2.061, 9.099], [7.479, 4.088, 6.47], [2.105, 10.96, 0.817], [1.61, 9.752, 7.821], [2.011, 3.237, 0.526]]}}, "run_times": ["melt and quenches on learned NEPs in LAMMPS, and an anneal on PET-MAD-S 1.6, 6 runs (100 atoms): 3,533 to 5,190 s each on 4 vCPUs (AMD EPYC).", "r²SCAN+rVV10 relaxation in VASP, 6 runs (100 atoms): 437 to 888 s each on 16 vCPUs (AMD EPYC, Intel Xeon).", "r²SCAN response to a field in VASP, with no result: 94 s on 16 vCPUs (AMD EPYC).", "r²SCAN+rVV10 elastic constants in VASP, 6 runs (100 atoms): 1,092 to 1,422 s each on 16 vCPUs (AMD EPYC).", "HSE06 levels in VASP, 4 runs (100 atoms): 127 to 144 s each on 16 vCPUs (AMD EPYC).", "r²SCAN optical spectrum in VASP, 4 runs (100 atoms): 496 to 774 s each on 16 vCPUs (AMD EPYC).", "r²SCAN response to a field in VASP, 3 runs (100 atoms): 982 to 2,666 s each on 16 vCPUs (AMD EPYC, Intel Xeon).", "r²SCAN+rVV10 force constants in VASP, 3 runs (100 atoms): 529 to 2,152 s each on 16 vCPUs (AMD EPYC, Intel Xeon)."]}